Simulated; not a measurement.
{"formula": "Pd4Sb", "space_group": "I4/m", "property": "surface energy and work function", "of": {"face": "(1 2 1)", "termination": "Pd4Sb, with Pd4Sb at 2.30 Å beneath it as cut"}, "method": {"name": "r²SCAN on a slab", "program": "dft", "known_error": "In our r²SCAN tests, work functions were 0.2 eV too low on average and up to 0.7 (37 faces of 16 crystals), and five elements' mean surface energies within 21% of measurement; compounds' are untested."}, "notes": ["The surface stress is rough: in our test on one face of a metal, it went from 0.8 to 1.9 N/m with the mesh and the thickness.", "The cut breaks 26.0 Pd–Pd (2.76 to 2.86 Å) and 17.4 Pd–Sb (2.72 to 2.88 Å) bonds per nm², for the two new faces together.", "The slab is bare and stoichiometric. A learned potential (PET-OMat) chose its cut and starting positions, from which r²SCAN relaxed it. A reconstruction may have been missed, and no other thickness was tried.", "The values leave out spin–orbit coupling."], "structure": {"cell": {"a": 6.165, "c": 4.192}, "sites": [["Pd", "8h", 0.1972, 0.394, 0], ["Sb", "2a", 0, 0, 0]], "relaxed_in": "r²SCAN", "starting_structure": "a calculated one, made by putting other elements into a structure from the Materials Project or the Crystallography Open Database and relaxing it with the learned potential PET-OMat", "slab": {"atoms": 30, "thickness_A": 13.8, "surface_cell": {"a": 4.84, "b": 7.45, "gamma": 106.5}}}, "values": {"surface_energy_J_per_m2": 1.15, "work_function_eV": 4.88, "tensile_surface_stress_averaged_over_directions_N_per_m": 2.4, "outer_atoms_move_out_from_slab_middle_A": {"Pd": {"least": -0.1, "greatest": 0.01}, "Sb": -0.04}}, "ground_state": {"method": "r²SCAN", "program": "dft", "energy_above_hull_meV_per_atom": 15, "magnetic_order": "none"}, "notes_on_the_results": {"notes": ["The remaining notes are on the crystal's structure and ground state.", "Another structure of this formula, one built by analogy with a form of LiPd₃Sb, in space group P-1, lies 8 meV per atom below the crystal."]}, "run_times": {"this_property": ["The learned potential PET-OMat, first guess at the structure, which DFT may not use (5 atoms): 7 s on 4 vCPUs (Intel Xeon).", "The learned potential PET-OMat, screening and relaxations of candidate slabs, 3 runs (at most 112 atoms): from 46 s (1 face) to 2.7 min (15 faces) on 16 vCPUs (AMD EPYC), summing to 4.3 min.", "r²SCAN relaxation in a fixed cell, 4 runs (cell with vacuum, 4 steps): from 44 s (20 atoms, 81 k-points) to 95 s (25 atoms, 64 k-points) on 16 vCPUs (Intel Xeon), summing to 5.3 min.", "r²SCAN single point, 5 runs: from 29 s (20 atoms, 169 k-points, cell with vacuum) to 1.9 min (25 atoms, 144 k-points, cell with vacuum) on 16 vCPUs, summing to 7.0 min.", "r²SCAN single point, 3 runs (5 atoms): from 78 s (2,535 k-points) to 84 s (2,784 k-points) on 4 vCPUs (Intel Xeon), summing to 4.0 min.", "Together these used 4.7 vCPU-hours.", "These runs were for 4 cuts of its faces together."]}}